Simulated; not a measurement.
{"material": "amorphous Hf₆₀Y₂₂Al₁₈ oxynitride with 20% N", "nominal_atomic_percent": {"Al": 6.83, "Hf": 22.76, "N": 12.41, "O": 49.66, "Y": 8.34}, "how_its_cells_were_made": "The learned potential PET-MAD-S 1.6 cooled 6 melts of about 100 atoms (starting temperature 4200 to 4500 K) at 92 to 99 K/ps, with its pressure corrected to DFT's, to 45% of their starting temperature, and then to 300 K in a few ps. VASP, in r²SCAN+rVV10 without spin, then relaxed each glass's atoms and volume at 0 K. Springs kept the hot anions from pairing. So fast a quench leaves more disorder than a real glass has, and the composition may really crystallise or unmix.", "cell": "Number 1 of 6. One cell's values scatter about the glass's.", "atoms_in_the_cell": {"Al": 7, "Hf": 23, "N": 13, "O": 49, "Y": 8}, "structure": {"method": "A learned potential's quench, last relaxed in r²SCAN+rVV10 by our DFT code.", "cubic_cell_side_angstrom": 10.834, "positions_angstrom": {"Al": [[5.33, 6.11, 1.53], [0.53, 5.67, 1.46], [1.36, 5.23, 4.97], [0.19, 9.3, 1.61], [9.74, 7.56, 3.47], [5.53, 5.34, 9.21], [10.41, 6.63, 6.08]], "Hf": [[9.06, 0.18, 7.72], [0.6, 2.02, 8.8], [3.2, 7.62, 0.01], [8.62, 4.43, 1.88], [0.2, 8.1, 9.44], [0.73, 2.19, 5.42], [10.68, 2.01, 2.32], [5.91, 1.35, 6.57], [2.52, 7.28, 7.0], [6.07, 6.42, 6.05], [8.25, 10.71, 1.4], [3.21, 0.74, 3.72], [3.13, 0.35, 7.75], [7.81, 9.38, 4.65], [5.81, 4.01, 4.16], [8.31, 7.52, 0.86], [3.33, 3.83, 6.57], [4.26, 2.85, 9.73], [9.35, 5.31, 9.16], [5.78, 1.71, 1.95], [4.73, 9.44, 5.64], [5.34, 9.38, 2.4], [8.41, 8.02, 7.79]], "N": [[9.31, 7.84, 5.23], [2.13, 7.45, 9.05], [4.77, 4.86, 5.68], [6.97, 0.08, 2.85], [10.14, 6.69, 7.88], [10.25, 9.32, 7.89], [4.34, 0.26, 1.93], [9.69, 6.3, 2.14], [2.01, 5.27, 6.95], [1.25, 7.27, 5.4], [1.8, 8.82, 0.92], [2.14, 3.48, 4.74], [3.62, 9.55, 3.89]], "O": [[7.78, 9.68, 8.65], [1.63, 0.23, 9.17], [8.36, 4.04, 8.0], [2.27, 5.64, 0.73], [8.6, 8.77, 2.7], [4.17, 0.84, 9.63], [0.04, 3.93, 1.66], [1.9, 1.65, 2.14], [7.0, 3.41, 2.55], [6.99, 8.29, 6.38], [4.98, 6.26, 10.62], [10.01, 2.54, 4.11], [7.08, 6.11, 1.68], [6.44, 6.19, 7.96], [1.91, 1.99, 7.16], [8.46, 4.51, 10.83], [4.36, 7.57, 1.93], [6.81, 2.64, 5.4], [6.41, 10.63, 5.47], [9.13, 10.6, 5.68], [10.76, 3.87, 9.15], [3.96, 0.71, 5.67], [7.34, 5.25, 4.92], [9.87, 8.85, 0.31], [8.27, 7.13, 9.71], [10.33, 0.05, 1.9], [1.54, 5.67, 3.17], [6.93, 9.1, 0.74], [2.49, 9.5, 6.76], [4.34, 7.53, 6.24], [10.82, 6.23, 10.5], [4.43, 2.31, 7.62], [4.97, 10.28, 7.62], [4.59, 2.38, 3.57], [8.94, 2.14, 1.3], [9.72, 1.14, 9.43], [3.93, 4.68, 8.71], [2.2, 2.87, 9.86], [7.26, 1.29, 8.04], [4.39, 2.87, 0.88], [10.45, 4.97, 5.43], [6.1, 3.74, 9.71], [6.01, 8.42, 4.11], [4.24, 9.24, 10.53], [1.26, 0.51, 4.6], [6.85, 0.98, 0.21], [10.18, 1.97, 6.99], [4.68, 5.03, 2.73], [0.34, 8.63, 3.24]], "Y": [[8.69, 3.64, 5.93], [1.75, 5.08, 9.35], [5.93, 10.24, 9.65], [7.98, 2.56, 9.84], [2.75, 0.11, 0.35], [2.41, 7.77, 3.26], [0.35, 9.46, 5.6], [2.86, 3.86, 2.34]]}}, "density": {"method": "The volume that VASP's r²SCAN+rVV10 gave after the learned potential's quench.", "known_error": "It was 4% from the measured density (root mean square) in 45 oxide glasses and dense films.", "g_per_cm3": 7.8}, "thermal_conductivity": {"method": "Calculated by the harmonic theory of Allen and Feldman, in r²SCAN+rVV10 without spin, by our plane-wave PAW DFT code. That relaxed the cell's atoms again at its volume, to 0.003 eV/Å, and found its force constants by perturbation theory, at 500 eV and Γ. They were interpolated to 4×4×4 wavevectors, with the long-ranged forces of the Born charges. A mode's diffusivity sums its couplings to the others by the heat flux, and we gave that sum's delta function a Gaussian's standard deviation of 1.2 meV, which is four spacings of the lower half of the modes. The modes have Bose–Einstein statistics, and the structure is frozen at every temperature. Anharmonicity, the long free paths of sound waves, any electrons' heat and a film's interfaces are left out.", "known_error": "It usually reads low, and it failed its check on films. For about 55 bulk oxide glasses at room temperature, it gave a median 0.8 of the measured value, and 0.65 to 1.1 for eight in ten. About a quarter of those were measured as diffusivities, which we multiplied by our own heat capacities. For 19 oxide and nitride films the median was 0.8 too, but that range was 0.5 to 1.6, and it predicted the changes between one laboratory's films no better than assuming none. In–Zn and In–Ga–Zn oxides read 0.45 to 0.75, and no oxide of Hf or Zr could be checked. Other temperatures are nearly unchecked, and the cold values can be much lower still, as Si₃N₄'s was at 100 K.", "cautions": ["Some of these results are doubtful; see the notes after them."], "at_300_k_w_per_m_k": 0.812, "along_x_y_and_z_at_300_k_w_per_m_k": [0.827, 0.829, 0.781], "by_temperature_w_per_m_k": {"100 K": 0.393, "150 K": 0.547, "200 K": 0.665, "250 K": 0.751, "300 K": 0.812, "400 K": 0.89, "500 K": 0.934, "600 K": 0.96}, "notes_on_the_results": {"cautions": ["In this cell, some interpolated modes away from Γ are imaginary, and are left out."]}}, "dielectric_response": {"method": "Perturbation theory in r²SCAN+rVV10 by our DFT code, on a shifted 2×2×2 mesh, with the ions' part from the harmonic modes at Γ. One soft mode can dominate that part in a cell.", "known_error": "These weren't themselves checked against measurements. In 356 oxide cells both constants were a median 2% above those of a method in VASP, whose static constant erred by about 25% against measured oxides. That one was 1.6 to 1.8 times too high for five of nine films with much La or Zr, and only 0.4 to 0.6 of the four highest measured constants, those of Nb₂O₅, SrTa₂O₆, LaLuO₃ and a bismuth borate.", "electronic_dielectric_constant": 4.56, "static_dielectric_constant": 19.1, "mean_born_charges_e": {"Al": 2.86, "Hf": 4.71, "N": -2.94, "O": -2.48, "Y": 3.91}}, "run_times": ["r²SCAN+rVV10 relaxation, perturbation theory with a field and Allen–Feldman sums in our DFT code (100 atoms): 783 s on 16 vCPUs (AMD EPYC)."]}